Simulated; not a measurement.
{"formula": "NiRh2Pt6", "space_group": "C2/m", "property": "electric field gradients and quadrupole couplings", "method": {"name": "r²SCAN", "program": "our DFT code", "known_error": "These runs use our DFT code's usual PAW data, as the ground state did."}, "notes": ["The gradients are for atoms at rest. Vzz is the tensor's principal value of largest size. A coupling is the size of eQVzz/h, for the isotope's tabulated quadrupole moment Q (Stone, IAEA, INDC(NDS)-0833, 2021). A site's number counts its element's sites in the structure's order.", "Spin–orbit coupling is left out, which can move the gradients at and beside Pt. In our tests it moved some heavy elements' by next to nothing, and Bi's in Bi₂Se₃ by over half.", "The gradients are those of the magnetic state, whose order, uneven filling of the orbitals or slight distortion can give a site a gradient or an asymmetry that the structure's symmetry forbids. Where it makes a site's atoms differ, the largest is given. An NQR line leaves out the hyperfine field of that order, which would split it.", "The remaining notes are on the crystal's structure and ground state.", "The magnetic orders were compared without spin–orbit coupling, which is strong on Rh, and can change which is lowest.", "r²SCAN can give a metal moments that are too large, or that the real one lacks, and can choose the wrong order."], "caution": "Some of these results are doubtful; see the notes after them.", "structure": {"cell": {"a": 14.223, "b": 2.75, "c": 8.233, "beta": 124.9}, "sites": [["Ni", "2a", 0, 0, 0], ["Rh", "4i", 0.331, 0, 0.6643], ["Pt", "4i", 0.003, 0, 0.3267], ["Pt", "4i", 0.3323, 0, 0.3331], ["Pt", "4i", 0.3402, 0, 0.9971]], "relaxed_in": "r²SCAN", "starting_structure": "a calculated one from the Alexandria database"}, "values": {"sites": {"Ni": {"Vzz_1e21_V_per_m2": 0.88, "asymmetry": 0.99, "isotope": "61Ni", "quadrupole_coupling_size_MHz": 3.46, "highest_NQR_line_MHz": 1.99}, "Rh": {"Vzz_1e21_V_per_m2": null}, "Pt1": {"Vzz_1e21_V_per_m2": 3.92, "asymmetry": 0.01, "Vzz_axis": "at 43° to its shortest bond (to Ni)"}, "Pt2": {"Vzz_1e21_V_per_m2": 4.1, "asymmetry": 0.16, "Vzz_axis": "at 42° to its shortest bond (to Rh)"}, "Pt3": {"Vzz_1e21_V_per_m2": 5.99, "asymmetry": 0.07, "Vzz_axis": "at 35° to its shortest bond (to Ni)"}}}, "ground_state": {"method": "r²SCAN", "program": "our DFT code", "energy_above_hull_meV_per_atom": 24, "magnetic_order": "antiferromagnetic"}, "notes_on_the_results": {"notes": ["In 10²¹ V/m², Vzz comes out as −0.87 (asymmetry 0.97) at Rh. That isn't given as a value, since it changes much with the k-points.", "At Pt1, a coarser mesh of k-points changes the gradient by 12%.", "At Pt2, a coarser mesh of k-points changes the gradient by 13%.", "At Pt3, a coarser mesh of k-points changes the gradient by 7%.", "By Löwdin's projections in our DFT code, Pt1's d orbitals hold 8.93 electrons, and dxy + dx²−y² − (dxz + dyz)/2 − dz² is 0.00, with z along the axis of Vzz; Pt2's d orbitals hold 8.93 electrons, and dxy + dx²−y² − (dxz + dyz)/2 − dz² is +0.02, with z along the axis of Vzz; Pt3's d orbitals hold 8.96 electrons, and dxy + dx²−y² − (dxz + dyz)/2 − dz² is −0.05, with z along the axis of Vzz. These counts move charge from anions to cations, so they compare only between sites with like neighbours, and to about 0.03 electron. A positive imbalance makes Vzz more positive, but uneven p orbitals, which aren't counted, often outweigh it.", "The gradient at Pt1, Pt2 and Pt3 is what is left of large parts that cancel.", "The gradient at Ni is less sure than the known error says. In our repeats of gradients over 0.3 × 10²¹ V/m² that passed our other checks, our DFT code's and VASP's sizes differed by over a quarter at 17 of 48 sites of Ni, against 4% of the sites of most other elements.", "At Ni, a coarser mesh of k-points may change the gradient by up to a quarter, or by 0.04 × 10²¹ V/m² where it is small.", "We haven't compared a gradient at Pt1, Pt2 and Pt3 with measurement, so the known error doesn't cover it.", "Where the asymmetry is near 1, Vzz's sign and axis say little."]}, "run_times": {"this_property": ["Our DFT code, r²SCAN single point with electric field gradients (18 atoms, 768 k-points, spin-polarised): 6.5 min on 16 vCPUs (Intel Xeon).", "Our DFT code, r²SCAN single point with electric field gradients on a coarser k-mesh as a check (18 atoms, 324 k-points, spin-polarised): 94 s on 16 vCPUs (Intel Xeon).", "Our DFT code, r²SCAN single point (18 atoms, 324 k-points, spin-polarised): 2.7 min on 16 vCPUs (Intel Xeon).", "Together these used 2.9 vCPU-hours."]}}